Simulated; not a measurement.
{"formula": "LuVO4", "space_group": "I4_1/amd", "property": "the gap in a hybrid whose exact exchange follows the crystal's screening at every distance", "method": {"name": "a range-separated dielectric-dependent hybrid, starting from the crystal as relaxed in r²SCAN", "program": "dft", "run_in": "DD-RSH-CAM with spin–orbit coupling", "in_general": "DD-RSH-CAM (Chen et al., 2018, Phys. Rev. Materials 2, 073803) has full exact exchange at short range, and at long range a share 1/ε∞, by r²SCAN. Elements beyond Ni bring spin–orbit coupling, except beside some lanthanides. Zero-point motion is omitted. On 37 semiconductors without O or Cu, at measured cells, its mean error was 0.16 eV, and plain HSE06's 0.22. Many oxides' gaps are 0.5 to 1 eV too wide. The DFT code gives the permittivity, the screening and the levels. Our own scripts fit the range, and find the band edges, taking levels between the k-mesh's points from a like hybrid of shorter range.", "caveats": ["Where a band edge is made of d levels whose shell isn't full, DD-RSH-CAM's gap can be far too wide: by 1 to 3 eV in the monoxides from MnO to NiO (Liu et al., 2020, J. Phys.: Condens. Matter 32, 015502). In our tests it is 0.7 eV too wide in TiO₂, whose shell is empty, and in LiCoO₂, whose cobalt has no moment, it is 6.5 eV where HSE06 gives 4.2."]}, "notes": ["The DFT code calculated the crystal as relaxed in r²SCAN, with no atom moved, and made its orbitals self-consistent in the dielectric-dependent hybrid DD-RSH-CAM. Here its share of exact exchange falls from 100% at short range to 24.1% at long range, and the rest is PBE's. The share is half way down when two electrons are 0.34 Å apart.", "Where a band edge is made of d levels whose shell isn't full, DD-RSH-CAM's gap can be far too wide: by 1 to 3 eV in the monoxides from MnO to NiO (Liu et al., 2020, J. Phys.: Condens. Matter 32, 015502). In our tests it is 0.7 eV too wide in TiO₂, whose shell is empty, and in LiCoO₂, whose cobalt has no moment, it is 6.5 eV where HSE06 gives 4.2."], "values": {"band_gap_by_DD-RSH-CAM_in_eV": 5.99, "excess_of_the_least_direct_gap_over_the_band_gap_by_DD-RSH-CAM_in_eV": 0, "electronic_permittivity_by_r²SCAN": 4.14, "inverse_range_of_the_screening_in_Å⁻¹": 1.41}, "structure": {"origin_choice": 2, "cell": {"a": 7.016, "c": 6.215}, "sites": [["Lu", "4a", 0, 0.75, 0.125], ["V", "4b", 0, 0.25, 0.375], ["O", "16h", 0, 0.0631, 0.1996]], "relaxed_in": "r²SCAN", "starting_structure": "a measured one from the Crystallography Open Database"}, "notes_on_the_results": {"notes": ["The share at long range is the inverse of the electronic permittivity, which by perturbation theory in r²SCAN is 4.14, the mean of the principal values 3.90, 3.90 and 4.63.", "The inverse range, μ = 1.41 Å⁻¹, is fitted to the screening, as calculated at 642 wavevectors in the random-phase approximation on r²SCAN's bands.", "Band gap in DD-RSH-CAM, with spin–orbit coupling: 5.99 eV, direct, at Γ. Without the coupling the band gap is the same."]}, "run_times": {"this_calculation": ["r²SCAN DFPT permittivity and Born charges with their ground state (12 atoms, 4×4×4 k-mesh, 4×4×4 k-mesh for the density and further k-points of its own for the field's response): 43 s on 4 vCPUs (Intel Xeon).", "RPA@r²SCAN dielectric matrix at one q-point with its ground state (12 atoms, 4 k-points, 638 empty bands, 150 eV screening cutoff): 16 s on 16 vCPUs (Intel Xeon).", "DD-RSH-CAM single point (12 atoms, 32 k-points): 13 s on 16 vCPUs (AMD EPYC).", "r²SCAN+SOC single point with band energies (12 atoms, 45 k-points, with a search for the band edges over many further k-points): 12 s on 16 vCPUs (AMD EPYC).", "DD-RSH-CAM+SOC single point (12 atoms, 32 k-points): 84 s on 16 vCPUs (AMD EPYC).", "Together these used 36 vCPU-minutes."]}}